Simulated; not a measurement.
{"reaction": "[CrO₃(OH)]⁻ + 2 H₂O + 3 H⁺ + 3 e⁻ ⇌ [Cr(OH)₄(H₂O)₂]⁻", "what": "Reduction of Cr(VI) with only water's ligands, at a net charge of −1, to Cr(III), with a proton for each electron", "about": "An equilibrium in water at 25 °C and infinite dilution, of the sort that decides what wet etches, cleans and polishes dissolve and keep in solution. A complex here has one central atom, and is given in its lowest form found, with whatever number of bound waters that has. Ions and ligands are crossed to fill series, so many of these species would really precipitate, polymerise or react further, or form too slowly to be seen, and none of that is considered.", "series": ["Reduction of M(VI) with only water's ligands, at a net charge of −1, to M(III), with a proton for each electron", "Reduction of Cr(VI) with only water's ligands, at a net charge of q, to Cr(III), with a proton for each electron"], "method": {"solvent": "There are two models of the water, both inside a continuum. The fuller one gives each solute 12 explicit outer waters, beyond any that are bound to its centre. The other has no outer waters. The continuum has no hydrogen bonds, and hydrates small or highly charged ions too weakly, so without outer waters a reaction that neutralises charge is often too favourable by many powers of ten.", "structures": "The learned potential OrbMol-v2, with a cheap continuum and corrections from DFT, searched the number of bound waters, the donors, the protons' places, the shape and the conformation. The lowest forms were then relaxed in B3LYP-D4 by PySCF, in C-PCM water with SMD's radii, with def2-SVP on H to F, def2-TZVP on heavier atoms (less the main groups' f functions), and diffuse functions on N, chalcogens and halogens. They were ranked by their free energy in ωB97M-V, the main method, less 8 kJ/mol for each bound water, which is our estimate of its gain from outer waters. The lowest was given outer waters, as were any close second and any likely form with one or two more bound waters, which may last only among outer ones. The lowest of those was then taken, by that method and the potential's vibrations, or by DFT's own where those were in doubt. It's used in every method. The model with no outer waters uses the form from which that cluster was begun, which needn't be its own lowest. Except under its clusters, a species is described below as it is with no outer waters.", "outer_waters": "The learned potential searched about 250 arrangements of the outer waters on that form, and B3LYP-D4 relaxed the whole of the likeliest cluster in which the solute keeps its protons and ligands. Its vibrations are from one-sided differences of DFT's forces, less the potential's estimate of their anharmonic error. A solute X has the chemical potential of X(H₂O)₁₂, less that of (H₂O)₁₂ at a twelfth of the liquid's concentration. One minimum so stands for the liquid's many arrangements. Bound waters may come off as it relaxes, which leaves more than 12 outer ones, and those further ones are subtracted at water's own chemical potential. The solute's conformation isn't searched again among the waters, so it may keep an inner hydrogen bond that they would really open. A free ligand, or an ion with only water's ligands, usually has the mean of two or three independent searches. Any CCSD(T) value with outer waters is ωB97M-V's, plus what CCSD(T) changes in the reaction without them, in which each proton is for this counted as H₃O⁺ less H₂O. There is none if a species has another form among the waters.", "free_energies": "All methods share the terms for nuclear motion: a rigid rotor with B3LYP-D4's unscaled harmonic vibrations, from differences of its forces, with Grimme's free-rotor entropy for modes under about 100 cm⁻¹. Small imaginary wavenumbers, which waters' nearly free turns often give, count as real. The terms include the spin's multiplicity and the symmetry number, which for a complex and its clusters is that of its donors on the nearest ideal polyhedron, halved if it's chiral and its ligand isn't. A linear complex has the whole molecule's, if that is larger. Other forms, conformers and orbital degeneracy aren't counted. Solutes are at 1 mol/L, and water is the pure liquid.", "stand_ins": "So it searched again, with a closed-shell element standing in for the centre, for the forms and outer waters of [CrO₃(OH)]⁻, and for the forms and outer waters of [Cr(OH)₄(H₂O)₂]⁻. DFT relaxed both results with the real element, and the second was taken if it was clearly lower or a new form.", "energies": "Final energies are single points by PySCF, in the def2-TZVPD basis with density fitting, in SMD's continuum of water at 25 °C, with SMD18's radii for Br and I and at least 2 Å for each metal. Elements past Kr have def2's scalar-relativistic core potentials, and there is no other relativity, no spin–orbit coupling and no counterpoise correction. The second continuum is C-PCM, with 1.2 times the van der Waals radii (1.32 Å for H, and at least 2.4 Å for metals) and no surface tensions. The values in a vacuum are on the same structures. There most ions with two or more negative charges don't bind their last electrons, which only the basis holds in. Open shells are unrestricted. Several fillings of the centre's open shell were tried where its levels lie close.", "water": "With outer waters, a water molecule's chemical potential is the step from (H₂O)₁₂ to (H₂O)₁₃, by the means of about 16 searches of each. Without them, it's that of one molecule in the continuum, at 55.34 mol/L.", "electrons": "The electron is at the standard hydrogen electrode, with H₂ gas at 1 bar calculated in the same method.", "properties": "Charges, spins and Wiberg's bond orders are of ωB97M-V's orbitals in SMD, in intrinsic atomic orbitals that are built on the free atoms' Hartree–Fock orbitals. The frontier levels are that calculation's too, where the lowest empty one is often a diffuse state, and the dipole is about the centre of mass.", "tests": "Of 464 species that were searched again with twice the starts, 13 came out over 14 kJ/mol lower with outer waters, which is 2.5 powers of ten in a constant, and 13 as much higher. The largest fall was 25 kJ/mol. Of 925 searches of outer waters on ions that had several, 1 ended over 25 kJ/mol above their middle one, or the lower of two. Such a stray is left out, but wouldn't be noticed in a complex with a ligand, which nearly always has only one. In 189 reactions with no outer waters, ωB97M-V/def2-QZVPPD was 2.9 kJ/mol from the main method on average (4.2% of their free energies' mean size). In 189 reactions with no outer waters, ωB97M-V by Psi4 was 0.9 kJ/mol from the main method on average (1.3% of their free energies' mean size).", "runs": "The runs below include those on rival forms, whose warnings needn't apply to the forms that are used."}, "results": [{"model": "with 12 outer waters", "equation": "[CrO₃(OH)]⁻ + 2 H₂O + 3 H⁺ + 3 e⁻ ⇌ [Cr(OH)₄(H₂O)₂]⁻", "known_error": "Against 76 potentials that were measured, or follow from measured constants, ωB97M-V's values with 12 outer waters were 0.20 V off on average (34% of their mean size), with a mean error of +0.12. The other methods' average misses were: PBE0-D3(BJ) 0.19, r²SCAN-D4 0.31, CCSD(T) 0.08 (on 12). Between like-charged cases that differ only in the ion or the ligand, the 104 changes were off by 35% of their measured mean size, and 96% of the 83 of 0.2 V or more had the right sign. Within one oxidation state, the 46 changes were off by 14% of their measured mean size, and 100% of the 35 of 0.2 V or more had the right sign. The check of ωB97M-V, whose marks were 0.3 V, 50% and 85%, was passed. For the 6 with this case's charges, the mean error was +0.17, with a standard deviation of 0.39. For the 2 with this ion, the mean error was +0.54. For the 47 with only water's ligands, the mean error was +0.14, with a standard deviation of 0.27.", "scatter": "Independent searches of one solute's outer waters scatter by about 6 kJ/mol, which here is a standard deviation of about 0.02 in the value.", "standard potential against the hydrogen electrode, in V": {"ωB97M-V": 1.38, "PBE0-D3(BJ)": 1.18, "r²SCAN-D4": 0.69}, "agreement": "The 3 methods agree in sign, and span 0.69, or 50% of ωB97M-V's value. They share the structures and the model of the water, whose errors aren't in that spread."}, {"model": "with no outer waters", "equation": "[CrO₃(OH)]⁻ + 2 H₂O + 3 H⁺ + 3 e⁻ ⇌ [Cr(OH)₄(H₂O)₂]⁻", "known_error": "Against 76 potentials that were measured, or follow from measured constants, ωB97M-V's values with no outer waters were 0.47 V off on average (83% of their mean size), with a mean error of +0.43. The other methods' average misses were: PBE0-D3(BJ) 0.36, r²SCAN-D4 0.27, LC-ωPBE-D3(BJ) 0.44, CCSD(T) 0.29 (on 12). Between like-charged cases that differ only in the ion or the ligand, the 104 changes were off by 29% of their measured mean size, and 99% of the 83 of 0.2 V or more had the right sign. Within one oxidation state, the 46 changes were off by 18% of their measured mean size, and 100% of the 35 of 0.2 V or more had the right sign. The check of ωB97M-V, whose marks were 0.3 V, 50% and 85%, was missed. For the 6 with this case's charges, the mean error was +0.29, with a standard deviation of 0.45. For the 2 with this ion, the mean error was +0.24. For the 47 with only water's ligands, the mean error was +0.43, with a standard deviation of 0.37.", "standard potential against the hydrogen electrode, in V": {"ωB97M-V": 1.04, "PBE0-D3(BJ)": 0.84, "r²SCAN-D4": 0.34, "LC-ωPBE-D3(BJ)": 0.93}, "agreement": "The 4 methods agree in sign, and span 0.70, or 67% of ωB97M-V's value. They share the structures and the model of the water, whose errors aren't in that spread.", "in_another_continuum": {"ωB97M-V in C-PCM": 0.93}}], "change_per_unit_of_pH_V": -0.059, "free_energy's_parts_kJ_per_mol, with H₂ as the reductant": {"ωB97M-V energy in a vacuum": -365.0, "ωB97M-V SMD solvation": -59.2, "B3LYP-D4 nuclear motion, with spin and symmetry": 123.8, "total with no outer waters": -300.4, "ωB97M-V change to the model with outer waters": -97.8, "total with 12 outer waters": -398.2}, "species": [{"species": "[CrO₃(OH)]⁻", "spin": "singlet", "coordination_number": 4, "shape": "tetrahedral", "bonds_to_the_centre": [{"donor": "O", "B3LYP-D4_lengths_Å": [1.602, 1.605, 1.606], "ωB97M-V_bond_orders": [1.57, 1.55, 1.55]}, {"donor": "OH", "B3LYP-D4_lengths_Å": [1.797], "ωB97M-V_bond_orders": [0.69]}], "ωB97M-V_charges_e": {"Cr": 1.43, "OH": -0.44, "O, on average": -0.67}, "most_positive_proton": {"on": "O", "ωB97M-V_charge_e": 0.409, "B3LYP-D4_bond_length_Å": 0.973}, "ωB97M-V_levels_eV": {"highest filled": -10.378, "lowest empty": -0.309}, "ωB97M-V_dipole_D": 3.33, "ωB97M-V_SMD_solvation_energy_kJ_per_mol": -266.2, "B3LYP-D4_zero_point_energy_kJ_per_mol": 59.5, "symmetry_number": 3, "searched": {"relaxations by the learned potential": 528, "constitutions ranked by DFT": 10, "forms that DFT began to relax": 8}, "B3LYP-D4_harmonic_wavenumbers_cm⁻¹": "186 274 299 348 374 378 659 775 960 966 980 3746", "B3LYP-D4_atoms_Å": "Cr 0.000 0.000 0.000; O 0.434 1.441 -0.981; O -1.066 -0.888 -0.806; O -0.625 0.472 1.402; O 1.371 -0.799 0.220; H -0.327 2.005 -1.204", "its_clusters_with_outer_waters": [{"hydrogen_bonds_given_to_the_outer_waters": 1, "hydrogen_bonds_taken_from_them": 5, "ωB97M-V_charge_on_them_e": -0.12, "B3LYP-D4_bonds_to_the_centre_Å": {"O": [1.605, 1.609, 1.614], "OH": [1.759]}, "ωB97M-V_chemical_potential_less_that_with_no_outer_waters_kJ_per_mol": 19.0}, {"hydrogen_bonds_given_to_the_outer_waters": 1, "hydrogen_bonds_taken_from_them": 6, "ωB97M-V_charge_on_them_e": -0.14, "B3LYP-D4_bonds_to_the_centre_Å": {"O": [1.603, 1.604, 1.626], "OH": [1.753]}, "ωB97M-V_chemical_potential_less_that_with_no_outer_waters_kJ_per_mol": 18.9}, {"hydrogen_bonds_given_to_the_outer_waters": 1, "hydrogen_bonds_taken_from_them": 7, "ωB97M-V_charge_on_them_e": -0.16, "B3LYP-D4_bonds_to_the_centre_Å": {"O": [1.608, 1.614, 1.617], "OH": [1.74]}, "ωB97M-V_chemical_potential_less_that_with_no_outer_waters_kJ_per_mol": 16.0}], "the_first_cluster's_B3LYP-D4_atoms_Å": "Cr 0.000 0.000 0.000; O -0.018 1.731 -0.314; O -1.244 -0.684 -0.770; O -0.132 -0.250 1.583; O 1.400 -0.566 -0.544; H -0.930 2.172 -0.323; O -5.166 -0.699 -1.855; H -4.738 -0.744 -0.961; H -5.744 0.078 -1.818; O -3.762 -0.831 0.486; H -2.863 -0.843 0.093; H -3.837 0.073 0.870; O -1.540 1.721 3.009; H -2.396 1.759 2.517; H -1.036 1.007 2.564; O -2.457 2.558 -3.187; H -2.632 1.577 -3.222; H -3.064 2.966 -3.822; O -2.325 2.959 -0.497; H -2.106 3.892 -0.241; H -2.477 2.938 -1.473; O -1.521 5.351 0.482; H -1.068 4.954 1.271; H -2.234 5.896 0.846; O -1.916 1.145 5.688; H -2.419 1.894 6.042; H -1.797 1.356 4.732; O -2.755 -0.116 -3.097; H -2.144 -0.340 -2.366; H -3.648 -0.319 -2.728; O -0.235 4.079 2.521; H -0.201 4.552 3.365; H -0.703 3.229 2.719; O 3.403 -1.032 1.392; H 2.722 -0.870 0.705; H 4.194 -1.281 0.891; O -3.778 1.774 1.421; H -4.587 2.256 1.646; H -3.364 2.260 0.661; O 0.376 2.511 -3.023; H 0.389 2.208 -2.092; H -0.581 2.602 -3.210"}, {"species": "[Cr(OH)₄(H₂O)₂]⁻", "spin": "quartet", "spins_tried": ["quartet"], "ωB97M-V_⟨S²⟩": 3.769, "coordination_number": 6, "shape": "octahedral", "opposite_each_other": ["H₂O and OH", "H₂O and OH", "OH and OH"], "bonds_to_the_centre": [{"donor": "OH", "B3LYP-D4_lengths_Å": [1.934, 1.935, 1.966, 1.967], "ωB97M-V_bond_orders": [0.54, 0.54, 0.46, 0.46]}, {"donor": "H₂O", "B3LYP-D4_lengths_Å": [2.173, 2.174], "ωB97M-V_bond_orders": [0.2, 0.2]}], "ωB97M-V_charges_e": {"Cr": 1.49, "OH, on average": -0.68, "H₂O, on average": 0.11}, "ωB97M-V_spin_on_the_centre": 2.89, "most_positive_proton": {"on": "O", "ωB97M-V_charge_e": 0.427, "B3LYP-D4_bond_length_Å": 0.971}, "ωB97M-V_levels_eV": {"highest filled": -8.835, "lowest empty": 0.729}, "ωB97M-V_dipole_D": 5.25, "ωB97M-V_SMD_solvation_energy_kJ_per_mol": -387.0, "B3LYP-D4_zero_point_energy_kJ_per_mol": 259.7, "symmetry_number": 2, "searched": {"relaxations by the learned potential": 528, "constitutions ranked by DFT": 12, "forms that DFT began to relax": 17}, "other_forms": [{"form": "[Cr(OH)₄(H₂O)]⁻", "spin": "quartet", "shape": "square pyramidal", "donors": {"OH": 4, "H₂O": 1}, "free_energy_above_it_with_no_outer_waters_kJ_per_mol": {"ωB97M-V": 20.5, "PBE0-D3(BJ)": 14.6, "r²SCAN-D4": 21.2, "LC-ωPBE-D3(BJ)": 16.3}}], "B3LYP-D4_harmonic_wavenumbers_cm⁻¹": "58 76 119 133 140 154 161 170 184 190 218 222 233 236 250 273 294 446 460 464 474 498 526 569 583 650 675 719 728 1574 1578 3747 3748 3801 3802 3812 3813 3824 3825", "B3LYP-D4_atoms_Å": "Cr 0.000 0.000 0.000; O 0.254 -1.878 -0.388; O 0.596 0.656 -1.720; O 1.757 0.101 0.875; O -0.840 -0.492 1.943; O -0.233 2.042 0.708; O -1.882 0.073 -0.567; H 1.551 0.534 -1.812; H 0.511 2.610 0.449; H -1.966 0.171 -1.526; H 2.312 -0.659 0.652; H -0.421 -2.185 -1.010; H -1.584 -1.112 1.879; H -0.187 -0.931 2.511; H -1.017 2.450 0.304", "its_clusters_with_outer_waters": [{"hydrogen_bonds_given_to_the_outer_waters": 7, "hydrogen_bonds_taken_from_them": 9, "ωB97M-V_charge_on_them_e": -0.52, "B3LYP-D4_bonds_to_the_centre_Å": {"OH": [1.946, 1.966, 1.972, 1.998], "H₂O": [2.087, 2.142]}, "ωB97M-V_chemical_potential_less_that_with_no_outer_waters_kJ_per_mol": -57.4}, {"hydrogen_bonds_given_to_the_outer_waters": 7, "hydrogen_bonds_taken_from_them": 8, "ωB97M-V_charge_on_them_e": -0.5, "B3LYP-D4_bonds_to_the_centre_Å": {"OH": [1.96, 1.96, 1.978, 1.995], "H₂O": [2.093, 2.108]}, "ωB97M-V_chemical_potential_less_that_with_no_outer_waters_kJ_per_mol": -58.9}, {"hydrogen_bonds_given_to_the_outer_waters": 6, "hydrogen_bonds_taken_from_them": 8, "ωB97M-V_charge_on_them_e": -0.51, "B3LYP-D4_bonds_to_the_centre_Å": {"OH": [1.954, 1.967, 1.984, 1.989], "H₂O": [2.066, 2.099]}, "ωB97M-V_chemical_potential_less_that_with_no_outer_waters_kJ_per_mol": -69.0}], "the_first_cluster's_B3LYP-D4_atoms_Å": "Cr 0.000 0.000 0.000; O 0.410 -1.923 -0.006; O 0.519 0.270 -1.856; O 1.813 0.395 0.666; O -0.609 -0.171 2.046; O -0.534 1.996 0.292; O -1.892 -0.314 -0.559; H 1.486 0.276 -1.956; H 0.194 2.546 0.665; H -2.161 0.306 -1.252; H 2.488 0.263 -0.025; H -0.302 -2.445 -0.406; H -1.602 -0.173 2.101; H -0.300 -1.042 2.405; H -1.002 2.510 -0.420; O -3.270 -0.081 1.645; H -2.872 -0.180 0.722; H -3.746 -0.908 1.813; O -0.398 -1.707 -3.439; H -1.011 -2.199 -2.850; H -0.022 -0.996 -2.844; O 0.663 1.527 3.863; H 0.078 1.777 4.594; H 0.113 0.975 3.261; O 2.652 -2.715 -1.108; H 1.785 -2.426 -0.672; H 3.163 -3.134 -0.400; O -2.040 -0.121 -4.907; H -1.449 -0.766 -4.432; H -1.821 -0.220 -5.845; O 0.679 -2.509 2.585; H 1.453 -1.951 2.828; H 0.638 -2.434 1.589; O -2.126 -2.746 -1.491; H -3.043 -2.982 -1.693; H -2.149 -1.803 -1.132; O 1.729 2.870 1.581; H 1.901 1.950 1.216; H 1.395 2.672 2.479; O 3.428 -0.183 -1.677; H 4.383 -0.066 -1.787; H 3.286 -1.150 -1.508; O -1.917 3.245 -1.633; H -1.738 4.192 -1.725; H -1.500 2.816 -2.433; O -0.639 1.926 -3.567; H -1.183 1.316 -4.112; H -0.167 1.318 -2.923; O 2.634 -0.533 3.005; H 2.365 -0.199 2.094; H 2.161 0.073 3.602"}], "run_times": ["a search by a learned potential (OrbMol-v2, with a cheap continuum), with single points by B3LYP-D4 in C-PCM water in PySCF, 3 runs (3 to 15 atoms): 18 to 126 s each on 8 vCPUs (AMD EPYC).", "relaxation of the likeliest forms by B3LYP-D4 in C-PCM water, in PySCF, 5 runs (3 to 9 atoms): 17 to 526 s each on 4 vCPUs (AMD EPYC).", "a search by a learned potential (OrbMol-v2, with a cheap continuum), with single points and forces by B3LYP-D4 in C-PCM water in PySCF, 2 runs (9 to 15 atoms): 79 to 120 s each on 8 vCPUs (AMD EPYC, Intel Xeon).", "a search by a learned potential (OrbMol-v2, with a cheap continuum and a closed-shell stand-in for the centre), with single points by B3LYP-D4 in C-PCM water in PySCF, 2 runs (9 atoms): 41 to 69 s each on 8 vCPUs (AMD EPYC).", "a search by a learned potential (OrbMol-v2, with a cheap continuum and a closed-shell stand-in for the centre), with single points and forces by B3LYP-D4 in C-PCM water in PySCF, 2 runs (9 to 15 atoms): 84 to 153 s each on 8 vCPUs (AMD EPYC).", "vibrations by B3LYP-D4 in C-PCM water, in PySCF, 3 runs (2 to 6 atoms): 5 to 57 s each on 4 vCPUs (AMD EPYC).", "def2-TZVPD single points in PySCF, in four functionals in SMD water, and in ωB97M-V also in C-PCM and a vacuum, 9 runs (2 to 15 atoms): 5 to 521 s each on 4 vCPUs (AMD EPYC, Intel Xeon).", "a search for forms with more bound waters by a learned potential (OrbMol-v2, with a cheap continuum), with single points by B3LYP-D4 in C-PCM water in PySCF (9 atoms): 21 s on 8 vCPUs (AMD EPYC).", "a search of outer waters by a learned potential (OrbMol-v2, with a cheap continuum), 6 runs (42 to 51 atoms): 625 to 1,218 s each on 32 vCPUs (AMD EPYC).", "relaxation with outer waters by B3LYP-D4 in C-PCM water, in PySCF, 12 runs (42 to 51 atoms): 636 to 1,520 s each on 16 vCPUs (AMD EPYC, Intel Xeon).", "a search of outer waters by a learned potential (OrbMol-v2, with a cheap continuum), with a closed-shell stand-in for the centre, 6 runs (42 to 51 atoms): 475 to 1,631 s each on 32 vCPUs (AMD EPYC, Intel Xeon).", "vibrations with outer waters by B3LYP-D4 in C-PCM water, in PySCF, 12 runs (42 to 51 atoms): 1,214 to 2,198 s each on 32 vCPUs (AMD EPYC, Intel Xeon).", "def2-TZVPD single points in PySCF, in three functionals in SMD water, 6 runs (42 to 51 atoms): 854 to 1,431 s each on 16 vCPUs (AMD EPYC, Intel Xeon).", "relaxation of the likeliest forms by B3LYP-D4 in C-PCM water, in PySCF, 2 runs (15 atoms): 614 to 732 s each on 8 vCPUs (AMD EPYC).", "vibrations by B3LYP-D4 in C-PCM water, in PySCF, 2 runs (12 to 15 atoms): 113 to 245 s each on 16 vCPUs (AMD EPYC).", "relaxation by B3LYP-D4 in C-PCM water, in PySCF (2 atoms): 17 s on 4 vCPUs (AMD EPYC)."]}